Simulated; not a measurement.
{"formula": "SnB2O3F2", "space_group": "P31m", "property": "Pockels effect", "method": {"name": "r²SCAN perturbation theory for χ⁽²⁾, the Raman tensors, the Born charges and the vibrations at Γ, in a clamped cell at 0 K and at low optical frequency", "program": "The DFT code, with our own scripts for combining those by Veithen, Gonze and Ghosez's formula", "known_error": "In our tests on ten bulk crystals with gaps over 1.5 eV in r²SCAN, a main entry was typically 16% from the measured one and 0.6 to 1.3 times it, but three or four times off against films of AlN and GaN, and other entries were rougher."}, "notes": ["r is in Voigt's notation, with x along a and z along c. Symmetry gives the entries that aren't listed, and all change sign in the inverted crystal.", "Each largest value is over all polarisations of the light and directions of the field. The field's sense, which isn't given, is the one that makes r positive, and its parts' signs follow that.", "A field E changes the refractive index n by −n³rE/2.", "Where a cation has a lone pair, as Pb, Bi and Sn can, r²SCAN can greatly overstate the polar distortion, as it did in PbTiO₃ and Sn₂P₂S₆.", "The values leave out spin–orbit coupling.", "The remaining notes are on the crystal's structure and ground state.", "The gap in r²SCAN is typically 20 to 30% too narrow, by our tests."], "values": {"largest_r_pm_per_V": 4.9, "largest_n3r_pm_per_V": 27.7, "largest_n3r_over_the_permittivity_along_the_field_pm_per_V": 3.4, "of_the_largest_r": {"light_polarised": "along c", "field": "along c", "electrons_part_pm_per_V": -0.4, "ions_part_pm_per_V": 5.3, "clamped_permittivity_along_the_field": 8.17, "vibrations_that_give_most": [{"frequency_cm-1": 184, "part_pm_per_V": 4.67, "kinetic_energy": "46% on Sn, 26% on O and 22% on F"}]}, "r_pm_per_V": {"r33": 4.9, "r51": 2.31, "r13": 1.93, "r11": 0.3}, "electrons_parts_pm_per_V": {"r33": -0.4, "r51": 0.1, "r13": 0.1, "r11": -0.61}, "ions_parts_pm_per_V": {"r33": 5.3, "r51": 2.21, "r13": 1.84, "r11": 0.91}, "refractive_indices_for_light_polarised": {"across c": 1.816, "along c": 1.783}}, "structure": {"cell": {"a": 4.509, "c": 4.78}, "sites": [["Sn", "1a", 0, 0, 0], ["B", "2b", "1/3", "2/3", 0.3987], ["O", "3c", 0.3941, 0, 0.2948], ["F", "2b", "1/3", "2/3", 0.6945]], "relaxed_in": "r²SCAN", "starting_structure": "a calculated one from the Open Quantum Materials Database"}, "ground_state": {"method": "r²SCAN", "program": "dft", "energy_above_hull_meV_per_atom": 0, "magnetic_order": "none"}, "notes_on_the_results": {"notes": ["The electrons' response keeps r²SCAN's own gap, which is about 5.1 eV on its k-mesh, though a mesh can miss the band edges. The cell is clamped, as above its acoustic resonances, so the part that a piezoelectric strain adds is left out.", "The product n³r is largest for about the same light and field as r.", "The ratio of n³r to the clamped permittivity along the field is largest for about the same light and field as r."]}, "run_times": {"this_property": ["r²SCAN DFPT Raman tensors and χ⁽²⁾ with their ground state (8 atoms, 4×4×4 k-mesh, 4×4×4 k-mesh for the density and further k-points of its own for the field's response): 14 s on 16 vCPUs (AMD EPYC).", "r²SCAN DFPT Γ-point phonons, permittivity and Born charges with their ground state (8 atoms, 5×5×5 k-mesh, 5×5×5 k-mesh for the density and further k-points of its own for the field's response): 9 s on 16 vCPUs (Intel Xeon).", "Together these used 6.1 vCPU-minutes."]}}